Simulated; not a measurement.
{"formula": "Cs2Ca2NpO6", "space_group": "C2/m", "property": "Bader charges", "method": {"name": "r²SCAN+U (U = 1 eV on Np), with Bader's analysis of the density", "program": "our DFT code", "known_error": "In our tests on over 100 crystals, our DFT code's and VASP's mean charges of an element differed by 0.01 e in the median, and by about 0.3 e at most, in perchlorates, where our DFT code's match a calculation with all the electrons."}, "notes": ["A Bader charge is not an oxidation state: in a salt it's usually smaller, and in an alloy it also counts how the atoms share the space.", "Our own script averages the atoms' charges, and gives any maximum of the density on a bond between two like atoms of a non-metal or metalloid to those atoms.", "The values leave out spin–orbit coupling.", "The remaining notes are on the crystal's structure and ground state.", "The ground state's moments on neptunium are the spins alone, without the orbital moments that spin–orbit coupling brings. The real moments on neptunium, and their order, may be quite different, or they may vanish.", "With spin–orbit coupling a gap in r²SCAN+U is usually too narrow, so it needn't be nearer the real one than the gap without.", "r²SCAN+U can choose the wrong magnetic order, or give one to a crystal that really has none."], "caution": "The crystal's structure or ground state is in some doubt; see the notes after the results.", "values": {"mean_charges_e": {"Cs": 0.84, "Ca": 1.57, "Np": 2.75, "O": -1.26}, "mean_basin_volumes_Å3": {"Cs": 32.8, "Ca": 12.3, "Np": 14.3, "O": 17.1}}, "structure": {"cell": {"a": 6.059, "b": 10.32, "c": 7.243, "beta": 107.59}, "sites": [["Cs", "4g", 0, 0.1709, 0], ["Ca", "4h", 0, 0.3353, 0.5], ["Np", "2c", 0, 0, 0.5], ["O", "4i", 0.2351, 0, 0.3413], ["O", "8j", 0.2014, 0.1501, 0.6581]], "relaxed_in": "r²SCAN+U (U = 1 eV on Np)", "starting_structure": "a calculated one from the Alexandria database"}, "ground_state": {"method": "r²SCAN+U", "program": "our DFT code", "energy_above_hull_meV_per_atom": 52, "magnetic_order": "ferromagnetic", "kind_of_order_is_decided_in_this_method": false}, "notes_on_the_results": {"notes": ["The basins leave out 4% of the cell, where the density is under 0.001 electrons per bohr³.", "The remaining notes are on the crystal's structure and ground state.", "The magnetic order is undecided, since the lowest states are too close to rank with confidence."]}, "run_times": {"this_property": ["Our DFT code, r²SCAN+U single point with Bader charges (11 atoms, 192 k-points, spin-polarised): 63 s on 16 vCPUs (Intel Xeon)."]}}